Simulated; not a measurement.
{"step": "CH2CH(C)O* → CH2CHO* + C*", "face": "Mo(321)", "about": "Part of a network of reactions for the thermal atomic layer deposition of Mo on itself. The slab was cut from the crystal at rev-vdW-DF2's lattice (a = 3.149 Å), and is 8.2 Å thick, with its lowest 45% of atoms held. It has narrow (110) terraces, between close-packed steps. In rev-vdW-DF2's tests of this slab with Cl, CO and an adatom, a finer k-mesh than the energies' moved an energy of adsorption by up to 0.02 eV (0.9%), a wider cell (where the site was the same) by 0.010 eV (0.5%), and more held layers by 0.007 eV (0.4%), where the percentages are of those energies' mean size.", "method": "Plane-wave PAW DFT in our DFT code. rev-vdW-DF2 made the structures and vibrations, from starts that learned potentials proposed, and r²SCAN+rVV10, optB88-vdW and RPBE are single points on those structures. optB88-vdW is close kin to rev-vdW-DF2, so their agreement shows little, and RPBE has no dispersion, so it binds large fragments too weakly. A star marks what is adsorbed. Each fragment is alone in its cell on a clean face, where a film that grows is crowded and rough. Energies are electronic, with no zero-point energy unless they say so. The slab is Mo66, with its lowest 30 atoms held, in a cell of 1.11 nm² by 25 Å, with a dipole correction. Its k-mesh is 2×2 shifted for structures and 3×3 for energies, which are extrapolated from a Gaussian smearing of 0.2 eV. Each energy had a search for lower electronic states. rev-vdW-DF2's also tested for a magnet, and the other methods have spin only where it found one. Wavenumbers are with the slab held still, so by the reduced mass the stretch of a bond to one of its atoms is too low, by up to about half where that atom is much the lighter. Reactants and products are each at their lowest found, and apart, from runs that aren't among those timed here. Atoms count as bonded within 1.22 times the sum of their covalent radii plus 0.1 Å, and hollows of different stacking aren't told apart.", "search": "The learned potential PET-MAD began 18 scans and 40 guesses with the bonds half made, and refined the lowest, which it also tried at 24 other places. Another learned potential climbed from 32 copies of the lowest tops. DFT tried 1 of the lowest paths, and a lower one may exist. Moves between sites and conformers are taken to be faster than the step. One calculator jumped between all these structures, which is the likely cause of any warning on its trajectory's energy.", "known_errors": ["Against 15 barriers of small molecules on Ru, Rh, Ir and NiAl, derived from measurements (three are those of functionals that match molecular beams, one of them RPBE), the mean absolute error was 0.41 eV (46% of the mean size) in rev-vdW-DF2, 0.50 (55%) in r²SCAN+rVV10, 0.35 (39%) in optB88-vdW and 0.16 (18%) in RPBE. On average rev-vdW-DF2 put the 7 from the gas 0.56 eV (77%) too low, the 5 splittings on the surface 0.29 eV (31%) too low and the 3 recombinations 0.28 eV (22%) too high. In rev-vdW-DF2, 29 differences between them of over 0.2 eV (0.87 on average) were 58% off, and 86% had the right sign. So rev-vdW-DF2 missed our pass mark (0.2 eV and 25%, with differences under 50% off and 85% right in sign). RPBE met it. Trends between faces are barely tested. No measured case had a halogen, a precursor or a large ligand, or was on Mo or a silicide.", "A random 162 steps were searched again on PET-MAD alone, about three times as hard and from another seed. In rev-vdW-DF2 its top was over 0.1 eV lower (about 14% of a typical barrier) in 24, and that much higher in 11. Only 10 of the lower ones were converged saddles that lead to the products, and those were at most 0.5 eV lower.", "As a test of the program alone, VASP made r²SCAN+rVV10 single points on the same structures for 1099 steps of smaller fragments without spin. Its barriers differed from our DFT code's by a mean 0.004 eV (0.6% of their mean size), and by at most 0.03."], "outcome": "The top is a saddle that was converged on DFT's forces, with a negative curvature along its mode. DFT relaxations from its two sides gave the structures before and after it. Those could stop at 0.05 eV/Å, so either may be a shelf and no true minimum.", "top_above_the_reactants_eV": {"rev-vdW-DF2": 0.57, "r²SCAN+rVV10": 0.6, "optB88-vdW": 0.58, "RPBE": 0.48, "range": "0.12 eV, 22% of their mean size (0.03 eV without RPBE)"}, "reaction_energy_eV": {"rev-vdW-DF2": -0.14, "r²SCAN+rVV10": -0.13, "optB88-vdW": -0.13, "RPBE": -0.11, "range": "0.03 eV, 24% of their mean size (0.01 eV without RPBE)", "signs": "agree"}, "rates": {"about": "By transition-state theory, at kT/h over the highest in free energy of the top and the two sides, with no tunnelling, diffusion or count of equivalent paths. Where two fragments meet, a constant is per site, and is to be multiplied by both coverages. The adsorbate's atoms vibrate harmonically on a rigid slab, with imaginary modes and those under 50 cm⁻¹ raised to that, which understates the entropy of what is loosely bound.", "°C": [200, 300, 400], "forward": {"rev-vdW-DF2_zero_point_change_to_the_top_eV": -0.02, "rev-vdW-DF2_prefactor_over_the_top_at_300_°C_per_s": "9.0e+12", "log10_rate_constant_per_s": {"rev-vdW-DF2": [7.1, 8.1, 8.9], "r²SCAN+rVV10": [6.8, 7.9, 8.7], "optB88-vdW": [7.0, 8.1, 8.9], "RPBE": [8.0, 8.9, 9.6], "range": [1.2, 1.0, 0.9], "range_without_RPBE": [0.3, 0.2, 0.2]}}, "backward": {"rev-vdW-DF2_zero_point_change_to_the_top_eV": 0.01, "rev-vdW-DF2_prefactor_over_the_top_at_300_°C_per_s": "6.7e+12", "log10_rate_constant_per_s": {"rev-vdW-DF2": [5.2, 6.5, 7.5], "r²SCAN+rVV10": [4.9, 6.3, 7.3], "optB88-vdW": [5.2, 6.5, 7.5], "RPBE": [6.5, 7.6, 8.4], "range": [1.6, 1.3, 1.1], "range_without_RPBE": [0.3, 0.2, 0.2]}}}, "in_rev-vdW-DF2": {"apart": {"CH2CH(C)O*": "C to 4 Mo; C to 1 Mo; C to 2 Mo; O to 2 Mo", "CH2CHO*": "C to 2 Mo (×2); O to 2 Mo", "C*": "C to 4 Mo"}, "along_the_path": {"before": {"eV_against_the_top_on_the_structures_mesh": -0.57, "parting_C1–C2_Å": 1.52, "bonded": "C to 4 Mo; C to 1 Mo; C to 2 Mo; O to 2 Mo"}, "top": {"eV_against_the_top_on_the_structures_mesh": 0.0, "parting_C1–C2_Å": 2.06, "bonded": "C to 4 Mo; C to 1 Mo; C to 2 Mo; O to 2 Mo"}, "after": {"eV_against_the_top_on_the_structures_mesh": -0.22, "parting_C1–C2_Å": 2.82, "bonded": "C to 4 Mo; C to 1 Mo (×2); O to 2 Mo"}}, "at_the_top": {"bonds_to_the_slab_Å": {"C1–Mo(s)": [2.1, 2.11, 2.15, 2.18], "C2–Mo(s)": [2.18], "C4–Mo(s)": [2.26, 2.68], "O7–Mo(s)": [2.17, 2.18]}, "own_bonds_Å": {"C2–H3": 1.09, "C2–C4": 1.49, "C4–H5": 1.1, "C4–H6": 1.1, "C2–O7": 1.38}, "bader_charge_e": -1.88, "bader_charges_e": {"C1": -1.07, "C2": 0.45, "H3": 0.1, "C4": -0.34, "H5": 0.04, "H6": 0.03, "O7": -1.09}, "work_function_eV": {"clean": 4.45, "with_it": 4.28}, "d_band_centre_of_the_bonded_atoms_when_clean_eV": -0.19, "largest_move_of_a_slab_atom_Å": 0.2, "wavenumbers_cm-1": "223i 133 195 290 364 390 419 442 514 564 653 833 881 961 1025 1085 1216 1360 2957 3037 3044", "structure_Å": "C1 0.00 0.00 0.04; C2 -0.65 -0.71 1.85; H3 -0.20 0.19 2.28; C4 -0.08 -2.08 2.00; H5 -0.61 -2.69 2.74; H6 1.01 -2.06 2.16; O7 -2.03 -0.71 1.73; Mo(s) 0.78 -1.23 -1.55; Mo(s) -1.33 0.71 -1.44; Mo(s) 1.58 1.19 -0.66; Mo(s) -1.20 -1.81 0.06; Mo(s) 0.64 -3.78 0.06; Mo(s) -3.39 -0.07 0.15"}}, "run_times": ["a search for a fragment's poses with the learned potential PET-MAD (73 atoms): 369 s on 16 vCPUs (AMD EPYC).", "a search for a step's saddles with the learned potential PET-MAD (73 atoms): 608 s on 16 vCPUs (AMD EPYC).", "rev-vdW-DF2 search for a saddle and its ends in our DFT code, with the learned potential PET-MAD choosing the steps (73 atoms): 468 s on 16 vCPUs (AMD EPYC).", "rev-vdW-DF2 relaxation of a slab in our DFT code (66 atoms): 29 s on 16 vCPUs (AMD EPYC).", "rev-vdW-DF2 single point on a slab in our DFT code, with a search for lower electronic states, 3 runs (66 to 73 atoms): 16 to 590 s each on 16 vCPUs (AMD EPYC, Intel Xeon).", "r²SCAN+rVV10 single point on a slab in our DFT code, with a search for lower electronic states, 2 runs (66 to 73 atoms): 117 to 141 s each on 16 vCPUs (AMD EPYC).", "optB88-vdW single point on a slab in our DFT code, with a search for lower electronic states, 2 runs (66 to 73 atoms): 36 to 71 s each on 16 vCPUs (AMD EPYC).", "RPBE single point on a slab in our DFT code, with a search for lower electronic states, 2 runs (66 to 73 atoms): 34 to 102 s each on 16 vCPUs (AMD EPYC, Intel Xeon).", "searches for saddles and their ends with a learned potential, and not DFT (73 atoms): 16 s on one shared H100.", "rev-vdW-DF2 force constants of an adsorbate by finite differences in our DFT code, 2 runs (73 atoms): 408 to 1,462 s each on 16 vCPUs (Intel Xeon)."]}